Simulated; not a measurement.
{"formula": "Li3V2O2(PO4)2", "space_group": "P-1", "property": "magnetic ground state among collinear orders", "method": {"name": "r²SCAN+U (U = 1 eV on V)", "program": "dft", "known_error": "On oxides and halides with a U in our tests, it told rightly whether a magnet has a net moment or is an antiferromagnet in 158 of 184, missed measured ordered moments by 0.3 μB on average, and gave an order to 10 of 11 that really have none. Its competing phases and elements may have used any of our builds. Put on one zero, their energies agreed within 0.13 meV per atom in nine of ten, but about one magnetic run in fifty ended in another state."}, "notes": ["The moments are spins alone, and a site's is that within a sphere whose radius is about 0.4 of its atom's shortest bond.", "A label such as V1 counts that element's sites, in the structure's order.", "In our tests on oxides, the gap in r²SCAN with a U missed measured ones by 0.5 eV on average, and was about as often too wide as too narrow."], "caution": "Some of these results are doubtful; see the notes after them.", "structure": {"cell": {"a": 5.207, "b": 5.24, "c": 6.958, "alpha": 106.31, "beta": 107.78, "gamma": 96.33}, "sites": [["Li", "1a", 0, 0, 0], ["Li", "2i", 0.2784, 0.4057, 0.3293], ["V", "1d", 0.5, 0, 0], ["V", "1f", 0.5, 0, 0.5], ["P", "2i", 0.1614, 0.3752, 0.7435], ["O", "2i", 0.1363, 0.7423, 0.4123], ["O", "2i", 0.172, 0.6822, 0.843], ["O", "2i", 0.2339, 0.2411, 0.9164], ["O", "2i", 0.3652, 0.3418, 0.62], ["O", "2i", 0.3877, 0.0555, 0.2462]], "relaxed_in": "r²SCAN+U (U = 1 eV on V)", "starting_structure": "a calculated one from the Open Quantum Materials Database"}, "values": {"magnetic_order": "ferromagnetic", "kind_of_order_is_decided_in_this_method": false, "net_moment_μB_per_formula_unit": 3.0, "magnetisation_T": 0.21, "site_moments_μB": {"V1": 1.46, "V2": 0.9, "O5": -0.08}, "list_of_orders": [{"order": "parallel spins", "energy_meV_per_magnetic_atom": 0}, {"order": "spins opposed in none of the V1–V2 pairs at 3.48 Å, all of the V1–V1 pairs at 5.21 Å and all at 5.24 Å", "energy_meV_per_magnetic_atom": 0.4}, {"order": "spins opposed in none of the V1–V2 pairs at 3.48 Å, all of the V1–V1 pairs at 5.21 Å and none at 5.24 Å", "energy_meV_per_magnetic_atom": 0.6}, {"order": "spins opposed in all of the V1–V2 pairs at 3.48 Å, all of the V1–V1 pairs at 5.21 Å and none at 5.24 Å", "energy_meV_per_magnetic_atom": 34}]}, "ground_state": {"method": "r²SCAN+U", "program": "dft", "energy_above_hull_meV_per_atom": 24}, "notes_on_the_results": {"notes": ["By their coarse meshes of k-points, the list's energies can be several meV off.", "The magnetic order is undecided, since the lowest states are too close to rank with confidence. One of them has opposed spins and no net moment, and the values are for another.", "This is the lowest state found from 14 collinear starts. The list's distances and energies, per V, are from rougher runs with fewer k-points, on the structure relaxed from parallel spins. With the full k-points, and relaxed only where that promised a gain, the best other state lies 0.4 meV per V higher. The gap depends on the order: in r²SCAN+U and on the same k-points, another state, with opposed spins and no net moment, has a gap that is 0.07 eV wider. The list leaves out further states, from +0.7 up.", "The electrons with a U may settle in several states, and this is the lowest that a search found in this cell."]}}